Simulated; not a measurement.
{"formula": "LiBrO4·3H2O", "space_group": "P6_3mc", "property": "infrared spectrum", "method": {"name": "r²SCAN+rVV10, from the harmonic vibrations at Γ and the Born charges, with the response to a field in r²SCAN", "program": "dft", "known_error": "In our tests of r²SCAN on 200 measured infrared and Raman lines of 41 crystals, half of the frequencies were within 1.6% and nine in ten within 7%, soft ones worst, but no intensity was compared with a measurement."}, "notes": ["By symmetry, the optical modes are 15E2, seen in Raman spectra alone; 9A1 + 14E1, seen in both Raman and infrared spectra; and 5A2 + 10B1 + 5B2, seen in neither.", "Only a few kinds of bond are examined in naming a mode's motion, so it may also stretch others.", "The lines are at their harmonic, transverse frequencies. Stability away from Γ wasn't calculated. Intensities are areas, averaged over directions and for a mole of the formula as it's written. A relative one has the largest as 100, and is null where symmetry forbids the line. Brackets give the direction of the field that is absorbed. Only the main shares of the kinetic energy are given.", "Harmonic stretches of bonds to H lie several per cent above the real ones.", "The remaining notes are on the crystal's structure and ground state.", "The gap in r²SCAN+rVV10 is typically 20 to 30% too narrow, by our tests."], "values": {"infrared_active_lines": 23, "strongest_line_cm-1": 3676, "its_intensity_km_per_mol": 3499, "total_intensity_km_per_mol": 8627, "highest_polar_longitudinal_frequency_cm-1": 3714, "lines": [{"frequency_cm-1": 65, "symmetry": "A1 (∥ c)", "relative_intensity": 0, "raman_active": true, "kinetic_energy": "O 71%, Br 17%", "motion": "shifts H₂O groups"}, {"frequency_cm-1": 81, "symmetry": "A2", "relative_intensity": null, "raman_active": false, "kinetic_energy": "O 96%"}, {"frequency_cm-1": 84, "symmetry": "E2", "relative_intensity": null, "raman_active": true, "kinetic_energy": "O 75%, Br 24%"}, {"frequency_cm-1": 90, "symmetry": "B1", "relative_intensity": null, "raman_active": false, "kinetic_energy": "Br 57%, O 42%", "motion": "shifts BrO₄ groups"}, {"frequency_cm-1": 99, "symmetry": "E2", "relative_intensity": null, "raman_active": true, "kinetic_energy": "O 66%, Br 33%"}, {"frequency_cm-1": 109, "symmetry": "B2", "relative_intensity": null, "raman_active": false, "kinetic_energy": "O 97%", "motion": "turns BrO₄ groups"}, {"frequency_cm-1": 124, "symmetry": "E1 (⊥ c)", "relative_intensity": 0, "raman_active": true, "kinetic_energy": "O 94%", "motion": "turns BrO₄ groups"}, {"frequency_cm-1": 143, "symmetry": "E1 (⊥ c)", "relative_intensity": 2, "raman_active": true, "kinetic_energy": "O 74%"}, {"frequency_cm-1": 160, "symmetry": "E1 (⊥ c)", "relative_intensity": 0, "raman_active": true, "kinetic_energy": "O 84%", "motion": "shifts H₂O groups"}, {"frequency_cm-1": 163, "symmetry": "A2", "relative_intensity": null, "raman_active": false, "kinetic_energy": "O 84%, H 16%"}, {"frequency_cm-1": 184, "symmetry": "E2", "relative_intensity": null, "raman_active": true, "kinetic_energy": "O 82%", "motion": "shifts H₂O groups"}, {"frequency_cm-1": 192, "symmetry": "B2", "relative_intensity": null, "raman_active": false, "kinetic_energy": "O 76%, H 24%", "motion": "shifts H₂O groups"}, {"frequency_cm-1": 195, "symmetry": "E2", "relative_intensity": null, "raman_active": true, "kinetic_energy": "O 81%, H 17%", "motion": "shifts H₂O groups"}, {"frequency_cm-1": 215, "symmetry": "E1 (⊥ c)", "relative_intensity": 5, "raman_active": true, "kinetic_energy": "O 73%, H 23%", "motion": "shifts H₂O groups"}, {"frequency_cm-1": 234, "symmetry": "B1", "relative_intensity": null, "raman_active": false, "kinetic_energy": "O 94%", "motion": "shifts H₂O groups"}, {"frequency_cm-1": 235, "symmetry": "E2", "relative_intensity": null, "raman_active": true, "kinetic_energy": "O 85%", "motion": "shifts H₂O groups"}, {"frequency_cm-1": 282, "symmetry": "B1", "relative_intensity": null, "raman_active": false, "kinetic_energy": "O 88%", "motion": "shifts H₂O groups"}, {"frequency_cm-1": 289, "symmetry": "E2", "relative_intensity": null, "raman_active": true, "kinetic_energy": "Li 85%"}, {"frequency_cm-1": 309, "symmetry": "A1 (∥ c)", "relative_intensity": 0, "raman_active": true, "kinetic_energy": "O 85%", "motion": "shifts H₂O groups"}, {"frequency_cm-1": 317, "symmetry": "A1 (∥ c)", "relative_intensity": 4, "raman_active": true, "kinetic_energy": "Li 82%, O 16%"}, {"frequency_cm-1": 334, "symmetry": "E1 (⊥ c)", "relative_intensity": 0, "raman_active": true, "kinetic_energy": "O 95%", "motion": "bends BrO₄ groups"}, {"frequency_cm-1": 344, "symmetry": "E2", "relative_intensity": null, "raman_active": true, "kinetic_energy": "O 98%", "motion": "bends BrO₄ groups"}, {"frequency_cm-1": 371, "symmetry": "E1 (⊥ c)", "relative_intensity": 0, "raman_active": true, "kinetic_energy": "Li 49%, O 26%, H 24%"}, {"frequency_cm-1": 390, "symmetry": "B1", "relative_intensity": null, "raman_active": false, "kinetic_energy": "O 78%, Br 19%", "motion": "bends BrO₄ groups"}, {"frequency_cm-1": 394, "symmetry": "A1 (∥ c)", "relative_intensity": 6, "raman_active": true, "kinetic_energy": "O 77%, Br 21%", "motion": "bends BrO₄ groups"}, {"frequency_cm-1": 407, "symmetry": "E1 (⊥ c)", "relative_intensity": 12, "raman_active": true, "kinetic_energy": "O 76%, Br 18%", "motion": "bends BrO₄ groups"}, {"frequency_cm-1": 408, "symmetry": "B2", "relative_intensity": null, "raman_active": false, "kinetic_energy": "H 86%", "motion": "turns H₂O groups"}, {"frequency_cm-1": 412, "symmetry": "E2", "relative_intensity": null, "raman_active": true, "kinetic_energy": "O 77%, Br 17%", "motion": "bends BrO₄ groups"}, {"frequency_cm-1": 422, "symmetry": "A2", "relative_intensity": null, "raman_active": false, "kinetic_energy": "H 87%", "motion": "turns H₂O groups"}, {"frequency_cm-1": 479, "symmetry": "E2", "relative_intensity": null, "raman_active": true, "kinetic_energy": "H 88%", "motion": "turns H₂O groups"}, {"frequency_cm-1": 484, "symmetry": "B2", "relative_intensity": null, "raman_active": false, "kinetic_energy": "H 95%", "motion": "turns H₂O groups"}, {"frequency_cm-1": 493, "symmetry": "E1 (⊥ c)", "relative_intensity": 2, "raman_active": true, "kinetic_energy": "H 91%", "motion": "turns H₂O groups"}, {"frequency_cm-1": 500, "symmetry": "B1", "relative_intensity": null, "raman_active": false, "kinetic_energy": "Li 98%"}, {"frequency_cm-1": 523, "symmetry": "A1 (∥ c)", "relative_intensity": 35, "raman_active": true, "kinetic_energy": "H 90%", "motion": "turns H₂O groups"}, {"frequency_cm-1": 548, "symmetry": "E2", "relative_intensity": null, "raman_active": true, "kinetic_energy": "H 83%, O 16%", "motion": "turns H₂O groups"}, {"frequency_cm-1": 604, "symmetry": "E1 (⊥ c)", "relative_intensity": 25, "raman_active": true, "kinetic_energy": "H 60%, Li 20%, O 19%", "motion": "turns H₂O groups"}, {"frequency_cm-1": 651, "symmetry": "A2", "relative_intensity": null, "raman_active": false, "kinetic_energy": "H 100%", "motion": "turns H₂O groups"}, {"frequency_cm-1": 688, "symmetry": "E1 (⊥ c)", "relative_intensity": 0, "raman_active": true, "kinetic_energy": "H 94%", "motion": "turns H₂O groups"}, {"frequency_cm-1": 703, "symmetry": "E2", "relative_intensity": null, "raman_active": true, "kinetic_energy": "H 91%", "motion": "turns H₂O groups"}, {"frequency_cm-1": 705, "symmetry": "B1", "relative_intensity": null, "raman_active": false, "kinetic_energy": "H 87%", "motion": "turns H₂O groups"}, {"frequency_cm-1": 814, "symmetry": "B1", "relative_intensity": null, "raman_active": false, "kinetic_energy": "O 99%", "motion": "stretches Br–O symmetrically"}, {"frequency_cm-1": 816, "symmetry": "A1 (∥ c)", "relative_intensity": 0, "raman_active": true, "kinetic_energy": "O 100%", "motion": "stretches Br–O symmetrically"}, {"frequency_cm-1": 859, "symmetry": "E1 (⊥ c)", "relative_intensity": 18, "raman_active": true, "kinetic_energy": "O 75%, Br 22%", "motion": "stretches Br–O antisymmetrically"}, {"frequency_cm-1": 883, "symmetry": "E2", "relative_intensity": null, "raman_active": true, "kinetic_energy": "O 76%, Br 23%", "motion": "stretches Br–O antisymmetrically"}, {"frequency_cm-1": 886, "symmetry": "A1 (∥ c)", "relative_intensity": 7, "raman_active": true, "kinetic_energy": "O 77%, Br 22%", "motion": "stretches Br–O antisymmetrically"}, {"frequency_cm-1": 903, "symmetry": "B1", "relative_intensity": null, "raman_active": false, "kinetic_energy": "O 74%, Br 22%", "motion": "stretches Br–O antisymmetrically"}, {"frequency_cm-1": 1627, "symmetry": "E1 (⊥ c)", "relative_intensity": 12, "raman_active": true, "kinetic_energy": "H 93%", "motion": "bends H₂O groups"}, {"frequency_cm-1": 1631, "symmetry": "E2", "relative_intensity": null, "raman_active": true, "kinetic_energy": "H 93%", "motion": "bends H₂O groups"}, {"frequency_cm-1": 1655, "symmetry": "A1 (∥ c)", "relative_intensity": 0, "raman_active": true, "kinetic_energy": "H 94%", "motion": "bends H₂O groups"}, {"frequency_cm-1": 1700, "symmetry": "B1", "relative_intensity": null, "raman_active": false, "kinetic_energy": "H 93%", "motion": "bends H₂O groups"}, {"frequency_cm-1": 3619, "symmetry": "E2", "relative_intensity": null, "raman_active": true, "kinetic_energy": "H 96%", "motion": "stretches O–H symmetrically"}, {"frequency_cm-1": 3629, "symmetry": "E1 (⊥ c)", "relative_intensity": 15, "raman_active": true, "kinetic_energy": "H 96%", "motion": "stretches O–H symmetrically"}, {"frequency_cm-1": 3638, "symmetry": "B1", "relative_intensity": null, "raman_active": false, "kinetic_energy": "H 96%", "motion": "stretches O–H symmetrically"}, {"frequency_cm-1": 3660, "symmetry": "A1 (∥ c)", "relative_intensity": 0, "raman_active": true, "kinetic_energy": "H 96%", "motion": "stretches O–H symmetrically"}, {"frequency_cm-1": 3670, "symmetry": "A2", "relative_intensity": null, "raman_active": false, "kinetic_energy": "H 93%", "motion": "stretches O–H antisymmetrically"}, {"frequency_cm-1": 3671, "symmetry": "B2", "relative_intensity": null, "raman_active": false, "kinetic_energy": "H 93%", "motion": "stretches O–H antisymmetrically"}, {"frequency_cm-1": 3676, "symmetry": "E1 (⊥ c)", "relative_intensity": 100, "raman_active": true, "kinetic_energy": "H 93%", "motion": "stretches O–H antisymmetrically"}, {"frequency_cm-1": 3681, "symmetry": "E2", "relative_intensity": null, "raman_active": true, "kinetic_energy": "H 93%", "motion": "stretches O–H antisymmetrically"}]}, "structure": {"cell": {"a": 7.719, "c": 5.309}, "sites": [["Li", "2a", 0, 0, 0], ["H", "12d", 0.0652, 0.3301, 0.2463], ["Br", "2b", "1/3", "2/3", 0.7861], ["O", "2b", "1/3", "2/3", 0.0908], ["O", "6c", 0.1209, 0.8791, 0.2498], ["O", "6c", 0.4475, 0.5525, 0.6802]], "relaxed_in": "r²SCAN+rVV10", "starting_structure": "a measured one from the Crystallography Open Database"}, "ground_state": {"method": "r²SCAN+rVV10", "program": "dft", "energy_above_hull_meV_per_atom": 93, "magnetic_order": "none"}, "notes_on_the_results": {"notes": ["The Born charges, as means over directions and each element's atoms, are 1.07 for Li, 0.54 for H, 3.19 for Br and −1.07 for O. A line's dipole needn't follow from the mean Born charges, since their principal values run from 0.33 to 0.86 for H and from −1.81 to −0.78 for O.", "The remaining notes are on the crystal's structure and ground state.", "Its volume ends 7% smaller than in the measured structure from which it began. The calculation leaves out thermal and zero-point expansion."]}, "run_times": {"this_property": ["r²SCAN+rVV10 finite-difference Γ-point phonons with their ground state (30 atoms, 45 k-points): 81 s on 16 vCPUs (AMD EPYC).", "r²SCAN DFPT permittivity and Born charges with their ground state (30 atoms, 45 k-points, further k-points of its own for the field's response): 15 s on 16 vCPUs (AMD EPYC).", "Together these used 26 vCPU-minutes."]}}